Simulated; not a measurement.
{"formula": "Sb4Se3S3", "space_group": "P2_1/m", "property": "Seebeck coefficient against doping and temperature", "of": {"carriers": "electrons"}, "method": {"name": "Boltzmann equation at a constant relaxation time, on r²SCAN's bands with spin–orbit coupling and without rVV10", "program": "The DFT code and BoltzTraP2 26.3.1", "known_error": "In our only tests with gaps over 1 eV in r²SCAN, on three oxides and TiCoSb, whose gaps reach 2.2 eV, it fell short of all 14 measured coefficients, typically by a third. Our checks add no k-points between the lines that a note describes, so a value can occasionally be off by several times what they show, above all where many bands cross near an edge, as in a supercell."}, "notes": ["Each mass is that of one parabolic band with as many electrons and the same conductivity or Seebeck coefficient. Those are of the electrons alone, and count the undoped crystal's own among them.", "The values without an axis are for grains of all orientations side by side. In so low a symmetry the axes are the conductivity's principal ones, which are found anew at each doping and temperature.", "While one sign of carrier conducts, the coefficient depends on how the relaxation time changes with energy, and not on its length. The second set of values has scattering in proportion to the density of states, which in doped crystals missed measurements by more, nearly always falling short, and sometimes had the wrong sign.", "The highest power factor is sought among the dopings of 10¹⁷ to 10²¹ per cm³ that give the coefficient the carriers' own sign, and leave the Fermi level within 0.5 eV of the gap.", "Doping only moves the Fermi level in the static crystal's bands, which is crude at 10²¹ per cm³. Phonon drag and polarons are left out, and whether the crystal can be so doped or so heated isn't calculated.", "The remaining notes are on the crystal's structure and ground state.", "Without spin–orbit coupling, a narrow gap in r²SCAN+rVV10 of a compound of Sb, Te, Hg or Tl can be too wide as well as too narrow."], "caution": "Some of these results are doubtful; see the notes after them.", "structure": {"cell": {"a": 11.366, "b": 3.913, "c": 11.876, "beta": 91}, "sites": [["Sb", "2e", 0.0246, 0.25, 0.3555], ["Sb", "2e", 0.4655, 0.25, 0.858], ["Sb", "2e", 0.6762, 0.25, 0.5312], ["Sb", "2e", 0.8296, 0.25, 0.0269], ["Se", "2e", 0.443, 0.25, 0.3698], ["Se", "2e", 0.697, 0.25, 0.2094], ["Se", "2e", 0.817, 0.25, 0.7128], ["S", "2e", 0.0586, 0.25, 0.8836], ["S", "2e", 0.1237, 0.25, 0.5415], ["S", "2e", 0.3784, 0.25, 0.0462]], "relaxed_in": "r²SCAN+rVV10", "starting_structure": "an ordered model of a disordered alloy, made by putting other elements into a structure from the Materials Project or the Crystallography Open Database and relaxing it with the learned potential PET-OMat"}, "values": {"net_doping_per_cm3": [1e+18, 1e+19, 1e+20, 1e+21], "seebeck_coefficient_microvolt_per_K": {"300 K": [-492, -294, -106, -29], "600 K": [-561, -363, -170, -51], "900 K": [-596, -411, -218, -74]}, "seebeck_coefficient_with_scattering_by_density_of_states_microvolt_per_K": {"300 K": [-473, -277, -96, 11], "600 K": [-533, -335, -136, 9], "900 K": [-561, -367, -168, -3]}, "seebeck_coefficient_by_axis_microvolt_per_K": {"best conducting": {"300 K": [-491, -293, -105, -23], "600 K": [-560, -362, -169, -41], "900 K": [-597, -408, -215, -59]}, "second": {"300 K": [-513, -315, -118, -56], "600 K": [-572, -373, -176, -92], "900 K": [-597, -427, -235, -118]}, "third": {"300 K": [-466, -269, -94, -33], "600 K": [-550, -353, -169, -76], "900 K": [-580, -419, -233, -131]}}, "conductivity_over_relaxation_time_1e18_per_ohm_m_s": {"300 K": [0.058, 0.58, 5.5, 34], "600 K": [0.053, 0.53, 5.0, 32], "900 K": [0.048, 0.46, 4.4, 29]}, "conductivity_over_relaxation_time_by_axis_1e18_per_ohm_m_s": {"best conducting": {"300 K": [0.14, 1.4, 14, 81], "600 K": [0.13, 1.3, 12, 74], "900 K": [0.12, 1.1, 11, 66]}, "second": {"300 K": [0.02, 0.21, 2.3, 15], "600 K": [0.021, 0.21, 2.1, 16], "900 K": [0.021, 0.2, 1.9, 16]}, "third": {"300 K": [0.01, 0.098, 0.76, 4.7], "600 K": [0.0079, 0.078, 0.71, 4.7], "900 K": [0.0072, 0.068, 0.65, 5.0]}}, "undoped_seebeck_coefficient_microvolt_per_K": {"600 K": -580, "900 K": -426}, "undoped_seebeck_coefficient_with_scattering_by_density_of_states_microvolt_per_K": {"600 K": -883, "900 K": -623}, "undoped_seebeck_coefficient_by_axis_microvolt_per_K": {"best conducting": {"600 K": -788, "900 K": -530}, "second": {"600 K": -67, "900 K": -154}, "third": {"600 K": 84, "900 K": -38}}, "undoped_conductivity_over_relaxation_time_1e18_per_ohm_m_s": {"600 K": 0.00015, "900 K": 0.0097}, "undoped_conductivity_over_relaxation_time_by_axis_1e18_per_ohm_m_s": {"best conducting": {"600 K": 0.00032, "900 K": 0.022}, "second": {"600 K": 8.3e-05, "900 K": 0.0053}, "third": {"600 K": 3.5e-05, "900 K": 0.0021}}, "undoped_carriers_of_each_sign_per_cm3": {"600 K": 2100000000000000.0, "900 K": 1.7e+17}, "fermi_level_above_the_conduction_band_bottom_eV": {"300 K": [-0.09, -0.03, 0.06, 0.34], "600 K": [-0.23, -0.1, 0.04, 0.32], "900 K": [-0.38, -0.2, -0.01, 0.3]}, "conductivity_mass_in_electron_masses": {"300 K": [0.49, 0.49, 0.51, 0.84], "600 K": [0.53, 0.53, 0.56, 0.89], "900 K": [0.6, 0.61, 0.64, 0.97]}, "seebeck_mass_in_electron_masses": {"300 K": [0.99, 0.97, 0.83, 0.95], "600 K": [0.84, 0.84, 0.79, 0.85], "900 K": [0.82, 0.82, 0.81, 0.85]}, "highest_power_factor_over_relaxation_time_1e10_W_per_m_K2_s": {"300 K": 7.3, "600 K": 15, "900 K": 23}, "doping_at_that_power_factor_per_cm3": {"300 K": 5e+19, "600 K": 1e+20, "900 K": 2e+20}, "seebeck_coefficient_at_that_power_factor_microvolt_per_K": {"300 K": -166, "600 K": -164, "900 K": -161}, "gap_of_these_bands_eV": 1.14}, "ground_state": {"method": "r²SCAN+rVV10", "program": "dft", "energy_above_hull_meV_per_atom": 1, "magnetic_order": "none"}, "notes_on_the_results": {"notes": ["The undoped crystal's own electrons and holes change the coefficient by 10 μV/K or more up to 10¹⁸ per cm³ at 900 K, and the second set's often at heavier doping and lower temperature too. Those values hang on the gap, and on giving electrons and holes the same relaxation time. r²SCAN usually makes a gap too narrow. HSE06 gives these bands a gap of 1.47 eV.", "The bands have a gap of 1.14 eV, against a gap of 1.19 eV without spin–orbit coupling.", "Within 0.3 eV of their bottom, the conduction bands have minima at the zone-boundary point k = (0.5, 0, 0) (one valley), at a point near k = (0.42, 0, 0.19) (2 valleys, 0.17 eV higher) and at Γ (one valley, 0.27 eV higher). Here k is in the reciprocal axes of the conventional cell. Valleys with a barrier of under 15 meV between them count as one. Where two bands cross, the interpolation can make the crossing look like a valley.", "The sums count the calculated bands' states within 1.2 eV of the band edges, with BoltzTraP2's limit on the Fermi function's argument (fd._FD_XMAX) set to 60. For the second set, our script finds the mean squared velocity at each energy in bins of 0.005 meV, on up to eight randomly shifted k-meshes.", "BoltzTraP2 interpolated the bands from 857 k-points that symmetry leaves distinct, and misses further points near the edges by about 1 meV. The crystal's lattice planes lie up to 11.9 Å apart, so each k-point near a band edge was put on a line of 16 across the zone, at right angles to those planes. As a check, the sums were repeated with lines of half as many, and with a Fourier series that is smoother from one line to the next, each time with other random shifts. That changes the given tables of Seebeck coefficients and conductivities by 3% or less, with a coefficient's size taken as at least 86 μV/K and at most 500.", "The undoped values hang on the gap, and the coefficient above all on the assumption that electrons and holes have the same relaxation time. At 600 K they hold only for a perfect crystal, since a real one's defects can outnumber so few carriers. At 300 K so few carriers cross the gap that they aren't given."]}, "run_times": {"this_property": ["r²SCAN single point (20 atoms, 20 k-points): 14 s on 4 vCPUs (AMD EPYC).", "r²SCAN single point (20 atoms, 84 k-points): 10 s on 16 vCPUs (AMD EPYC).", "r²SCAN single point with band energies, 3 runs (20 atoms, 20 k-points): from 10 s (bands at 24 k-points) to 18 s (bands at 66 k-points) on 16 vCPUs (AMD EPYC), summing to 39 s.", "r²SCAN+SOC single point with band energies, 7 runs (20 atoms, 20 k-points): from 43 s (bands at 28 k-points) to 6.9 min (bands at 156 k-points) on 16 vCPUs, summing to 26 min.", "BoltzTraP2, band interpolation and Boltzmann transport, 3 runs (20 atoms, 17 bands): from 7 s (437 irreducible k-points) to 25 s (857 irreducible k-points) on 4 vCPUs (AMD EPYC), summing to 44 s.", "BoltzTraP2, band interpolation and search for valleys (20 atoms, 17 bands, 241 irreducible k-points): 3 s on 4 vCPUs (AMD EPYC).", "Together these used 7.3 vCPU-hours."]}}